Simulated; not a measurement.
{"series": "Capture at the levels of C_O–Ga_Hf in Hf₀.₅Zr₀.₅O₂ in hafnia's polar orthorhombic form, with Hf and Zr in alternate (001) planes", "what_changes": "the charge", "about": "These values are gathered from the members' own records, and the series may have further members that aren't given here. A pair of members is compared in the methods that have both. The methods disagree on it if two put it in opposite orders, each by more than any stated margin, and it's otherwise too close to tell if one is within that margin. Signs are counted likewise. A percentage is null where the mean size is within the margin. Agreement between methods doesn't show that they're right.", "quantities": [{"quantity": "the level above the valence band, in eV", "methods_and_checks": ["DFT, in supercells of 120 to 224 sites, with the screened hybrid HSE06, r²SCAN with 1/ε∞ of exact exchange (DD-r²SCAN), the middle-range hybrid HISS and plain r²SCAN. Each has its own band edges and its own curves, along the line between the two charges' minima. A small v is a vacancy. HSE06's levels passed their lab check, missing 55 measured ones, mostly in Si, Ge and GaN, by 0.13 eV on average (10% of the gap), while HISS's and r²SCAN's failed it. HSE06's differences within a host missed by 0.14 eV, nearly their own mean size, its only three in oxides were about 0.4 eV too shallow, and no gate oxide or silicon nitride was checked."], "members": [{"member": "(+2/+1)", "note": "It lies on site 4 of O's 4 kinds (2 Hf and 2 Zr at a mean 2.19 Å in the crystal). +2 is never the stable charge. Its own record has further notes. In C_O–Ga_Hf(+2), C has left its site. In C_O–Ga_Hf(+1), C has left its site.", "HSE06": 2.84, "DD-r²SCAN": 3.26, "HISS": 3.48, "r²SCAN": 2.05}, {"member": "(-2/-3)", "note": "It lies on site 4 of O's 4 kinds (2 Hf and 2 Zr at a mean 2.19 Å in the crystal). -2 is never the stable charge.", "HSE06": 3.38, "DD-r²SCAN": 3.86, "HISS": 4.13, "r²SCAN": 2.66}], "agreement": {"margin": 0.03, "all methods": {"on_each_member's_sign": {"disagree": 0}, "on_each_pair's_order": {"disagree": 0}}, "DD-r²SCAN against HSE06": {"on_each_member's_sign": {"disagree": 0}, "on_each_pair's_order": {"disagree": 0}, "mean_difference": 0.45, "mean_absolute_difference_as_percent_of_the_mean_size": 14.5, "mean_absolute_difference_in_changes_between_members_as_percent_of_their_mean_size": 11.1}, "HISS against HSE06": {"on_each_member's_sign": {"disagree": 0}, "on_each_pair's_order": {"disagree": 0}, "mean_difference": 0.695, "mean_absolute_difference_as_percent_of_the_mean_size": 22.3, "mean_absolute_difference_in_changes_between_members_as_percent_of_their_mean_size": 20.4}, "r²SCAN against HSE06": {"on_each_member's_sign": {"disagree": 0}, "on_each_pair's_order": {"disagree": 0}, "mean_difference": -0.755, "mean_absolute_difference_as_percent_of_the_mean_size": 24.3, "mean_absolute_difference_in_changes_between_members_as_percent_of_their_mean_size": 13.0}}}, {"quantity": "the mean of the two charges' relaxation energies, in eV", "methods_and_checks": ["DFT, in supercells of 120 to 224 sites, with the screened hybrid HSE06, r²SCAN with 1/ε∞ of exact exchange (DD-r²SCAN), the middle-range hybrid HISS and plain r²SCAN. Each has its own band edges and its own curves, along the line between the two charges' minima. A small v is a vacancy. These missed their lab check: 20 in HSE06, mostly in GaN, were too large by 0.17 eV on average (53% of their mean), as an offset and not a factor, though changes within a host were good to 28%."], "members": [{"member": "(+2/+1)", "note": "It lies on site 4 of O's 4 kinds (2 Hf and 2 Zr at a mean 2.19 Å in the crystal). +2 is never the stable charge. Its own record has further notes. In C_O–Ga_Hf(+2), C has left its site. In C_O–Ga_Hf(+1), C has left its site.", "HSE06": 1.3, "DD-r²SCAN": 1.35, "HISS": 1.44, "r²SCAN": 1.19}, {"member": "(-2/-3)", "note": "It lies on site 4 of O's 4 kinds (2 Hf and 2 Zr at a mean 2.19 Å in the crystal). -2 is never the stable charge.", "HSE06": 1.02, "DD-r²SCAN": 1.05, "HISS": 1.1, "r²SCAN": 0.96}], "agreement": {"margin": 0.03, "all methods": {"on_each_member's_sign": {"disagree": 0}, "on_each_pair's_order": {"disagree": 0}}, "DD-r²SCAN against HSE06": {"on_each_member's_sign": {"disagree": 0}, "on_each_pair's_order": {"disagree": 0}, "mean_difference": 0.04, "mean_absolute_difference_as_percent_of_the_mean_size": 3.4, "mean_absolute_difference_in_changes_between_members_as_percent_of_their_mean_size": 7.1}, "HISS against HSE06": {"on_each_member's_sign": {"disagree": 0}, "on_each_pair's_order": {"disagree": 0}, "mean_difference": 0.11, "mean_absolute_difference_as_percent_of_the_mean_size": 9.5, "mean_absolute_difference_in_changes_between_members_as_percent_of_their_mean_size": 21.4}, "r²SCAN against HSE06": {"on_each_member's_sign": {"disagree": 0}, "on_each_pair's_order": {"disagree": 0}, "mean_difference": -0.085, "mean_absolute_difference_as_percent_of_the_mean_size": 7.3, "mean_absolute_difference_in_changes_between_members_as_percent_of_their_mean_size": 17.9}}}, {"quantity": "the classical barrier to capturing an electron, in eV, where the level is in the gap and the curves give one under 2.5", "methods_and_checks": ["DFT, in supercells of 120 to 224 sites, with the screened hybrid HSE06, r²SCAN with 1/ε∞ of exact exchange (DD-r²SCAN), the middle-range hybrid HISS and plain r²SCAN. Each has its own band edges and its own curves, along the line between the two charges' minima. A small v is a vacancy. These missed their lab check: half of 16 in HSE06 were 0.12 to 2.3 eV where the measured activation energy is under 0.09, so a high one doesn't show that the real capture is slow."], "members": [{"member": "(+2/+1)", "note": "It lies on site 4 of O's 4 kinds (2 Hf and 2 Zr at a mean 2.19 Å in the crystal). +2 is never the stable charge. Its own record has further notes. In C_O–Ga_Hf(+2), C has left its site. In C_O–Ga_Hf(+1), C has left its site."}, {"member": "(-2/-3)", "note": "It lies on site 4 of O's 4 kinds (2 Hf and 2 Zr at a mean 2.19 Å in the crystal). -2 is never the stable charge."}]}, {"quantity": "the classical barrier to capturing a hole, in eV, where the level is in the gap and the curves give one under 2.5", "methods_and_checks": ["DFT, in supercells of 120 to 224 sites, with the screened hybrid HSE06, r²SCAN with 1/ε∞ of exact exchange (DD-r²SCAN), the middle-range hybrid HISS and plain r²SCAN. Each has its own band edges and its own curves, along the line between the two charges' minima. A small v is a vacancy. These missed their lab check: half of 16 in HSE06 were 0.12 to 2.3 eV where the measured activation energy is under 0.09, so a high one doesn't show that the real capture is slow."], "members": [{"member": "(+2/+1)", "note": "It lies on site 4 of O's 4 kinds (2 Hf and 2 Zr at a mean 2.19 Å in the crystal). +2 is never the stable charge. Its own record has further notes. In C_O–Ga_Hf(+2), C has left its site. In C_O–Ga_Hf(+1), C has left its site."}, {"member": "(-2/-3)", "note": "It lies on site 4 of O's 4 kinds (2 Hf and 2 Zr at a mean 2.19 Å in the crystal). -2 is never the stable charge. HSE06's, DD-r²SCAN's, HISS's and r²SCAN's rest on an extended curve."}]}]}